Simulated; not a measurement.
{"formula": "C10H22N2O", "space_group": "C2/c", "property": "refractive index and optical absorption", "method": {"name": "r²SCAN+rVV10 by independent particles, moved to HSE06's gap, without excitons, local fields, phonons or spin–orbit coupling", "program": "dft", "known_error": "In our tests on three crystals of molecules or rare-gas atoms the refractive index was 6 to 9% too high, partly because their relaxed cells are denser than the measured ones."}, "notes": ["The onsets rest on HSE06's gap, which is too narrow in such crystals, and leave out excitons, which lower a real edge and so take back much of that error, or reverse it. In our two tests, that gap lay 0.3 and 0.4 eV above the measured edge of absorption.", "The remaining notes are on the crystal's structure and ground state.", "In a crystal of molecules, the gap in r²SCAN+rVV10 was typically 35 to 45% narrower than by G₀W₀ in our tests."], "structure": {"cell": {"a": 15.426, "b": 4.912, "c": 13.588, "beta": 91.56}, "sites": [["C", "8f", 0.0172, 0.3736, 0.0268], ["C", "8f", 0.1129, 0.4076, 0.0532], ["C", "8f", 0.1251, 0.277, 0.4085], ["C", "8f", 0.1638, 0.477, 0.962], ["C", "8f", 0.1721, 0.2138, 0.3147], ["H", "8f", 0.0165, 0.3566, 0.8026], ["H", "8f", 0.0092, 0.2019, 0.9745], ["H", "8f", 0.0081, 0.1729, 0.3449], ["H", "8f", 0.1191, 0.4271, 0.6073], ["H", "8f", 0.1306, 0.1013, 0.4591], ["H", "8f", 0.1382, 0.2231, 0.0892], ["H", "8f", 0.143, 0.0392, 0.2764], ["H", "8f", 0.1633, 0.305, 0.9105], ["H", "8f", 0.1686, 0.3895, 0.2655], ["H", "8f", 0.2403, 0.1693, 0.3311], ["H", "8f", 0.2317, 0.4818, 0.482], ["O", "4e", 0, 0.7733, 0.25], ["N", "8f", 0.0332, 0.3311, 0.3851]], "relaxed_in": "r²SCAN+rVV10", "starting_structure": "a measured one from the Crystallography Open Database"}, "values": {"refractive_index_at_long_wavelengths": 1.6, "electronic_permittivity": 2.57, "refractive_index_at_589_nm": 1.62, "refractive_index_at_589_nm_by_polarisation": {"at 15° from a": 1.61, "along b": 1.62, "at 16° from c": 1.62}, "birefringence_at_long_wavelengths": 0.012, "birefringence_at_589_nm": 0.013, "abbe_number": 65, "onset_of_direct_absorption_at_1_per_μm_eV": 6.65, "onset_above_band_gap_eV": 0.33, "onset_of_direct_absorption_at_10_per_μm_eV": 6.88, "direct_absorption_at_589_nm_per_μm": 0, "efficiency_of_an_ideal_solar_cell_0.5_μm_thick_by_direct_absorption_percent": 0.0}, "ground_state": {"method": "r²SCAN+rVV10", "program": "dft", "energy_above_hull_meV_per_atom": 65, "magnetic_order": "none"}, "notes_on_the_results": {"notes": ["Every transition is moved up by 1.11 eV, which makes the least direct gap 6.48 eV, as in HSE06. The band gap in HSE06 is 6.32 eV, and without phonons nothing is absorbed between the two.", "The transition across r²SCAN+rVV10's least direct gap, at Γ, is forbidden or nearly so: its Kane energy 2|p|²/m is under 0.01 eV. The first transition at that point whose mean Kane energy is 1 eV or more lies 0.15 eV higher.", "Some polarisation reaches 1 per μm at 6.61 eV, and at 6.85 eV all of them do, a spread of 0.24 eV. The first polarisation lies along b and the last at 11° from a, 90° apart.", "Up to 13 eV, the mean ε₂, smoothed by 0.1 eV, has peaks of 0.79 at 7.3 eV and 1.0 at 8.6 eV.", "The remaining notes are on the crystal's structure and ground state.", "Its volume ends 7% smaller than in the measured structure from which it began. The calculation leaves out thermal and zero-point expansion."]}, "run_times": {"this_property": ["HSE06 single point with band energies (70 atoms, 15 k-points, bands at 6 k-points): 24 s on 16 vCPUs (AMD EPYC).", "r²SCAN+rVV10 single point with independent-particle optics (70 atoms, 40 k-points, 20-point k-mesh for the optics, 221 bands, k·p interpolation between the k-points): 41 s on 16 vCPUs (AMD EPYC).", "r²SCAN+rVV10 single point with independent-particle optics (70 atoms, 40 k-points, 1 k-point for the optics, 103 empty bands): 19 s on 16 vCPUs (AMD EPYC).", "Together these used 22 vCPU-minutes."]}}